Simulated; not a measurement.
{"formula": "Ta6Nb3Mo", "space_group": "P2_1/m", "property": "orbital make-up of the electronic states", "method": {"name": "r²SCAN, with Löwdin's projections of the states", "program": "our DFT code", "known_error": "In our tests on 61 crystals, our DFT code and VASP agreed within 0.05 eV on a centre and 1 point on a share nine times in ten, but another choice of orbitals often changes a share by 10 to 60% of itself, and typically moves a centre by 0.1 eV, or by 0.3 for an early metal's d and 0.7 for a metal's p."}, "notes": ["Our DFT code projects the states on free atoms' orbitals, made orthogonal by Löwdin's method, and our own script averages over energy, so counts and shares are approximate.", "A shell's centre is the mean energy of the middle 80% of its filled states, over all its element's atoms, and its marks are the means around their 10% and 90% points. Its count includes its share of the bonds, so a formally empty shell has one too.", "Energies are from the Fermi level, and states are counted down to −17 eV. A shell may have gaps between its marks, so its centre is a mean and needn't be a level. Weight in a distant band can pull a mark far out, and the centre too.", "Densities of states are of both spins, and are converged to about 5%, except beside narrow peaks and in dips. Those at the Fermi level are averaged over about 0.1 eV, so beside a steep edge they take in its tail.", "The rest of the states lies in shells that aren't named, such as most elements' outer s, or in no orbital, as between the atoms. Most metals' empty p shells aren't projected on, so their neighbours' counts and shares take in part of that weight.", "These states are calculated without spin–orbit coupling, which would split Ta 5d."], "structure": {"cell": {"a": 8.069, "b": 4.649, "c": 9.84, "beta": 105.7}, "sites": [["Ta", "2e", 0.0502, 0.25, 0.3918], ["Ta", "2e", 0.1509, 0.25, 0.6973], ["Ta", "2e", 0.2411, 0.25, 0.0011], ["Ta", "2e", 0.4503, 0.25, 0.599], ["Ta", "2e", 0.655, 0.25, 0.1964], ["Ta", "2e", 0.8556, 0.25, 0.8078], ["Nb", "2e", 0.353, 0.25, 0.3009], ["Nb", "2e", 0.5441, 0.25, 0.8977], ["Nb", "2e", 0.7551, 0.25, 0.4999], ["Mo", "2e", 0.9488, 0.25, 0.1007]], "relaxed_in": "r²SCAN", "starting_structure": "a calculated one from the Alexandria database"}, "values": {"filled_shells": {"Ta 5d": {"electrons_per_atom": 4.0, "centre_eV": -1.77, "lower_mark_eV": -3.7, "upper_mark_eV": -0.3}, "Nb 4d": {"electrons_per_atom": 4.3, "centre_eV": -1.72, "lower_mark_eV": -3.7, "upper_mark_eV": -0.3}, "Mo 4d": {"electrons_per_atom": 5.3, "centre_eV": -1.98, "lower_mark_eV": -3.8, "upper_mark_eV": -0.5}}, "states_at_the_fermi_level_per_eV_per_atom": 1.15, "mean_states_per_eV_per_atom_in_ranges_from_the_fermi_level": {"−1.5 to 0 eV": 1.39, "−0.3 to 0 eV": 1.28, "0 to 0.3 eV": 1.06, "0 to 1.5 eV": 0.58}, "shares_at_the_fermi_level_percent": {"Ta 5d": 51, "Nb 4d": 28, "Mo 4d": 6, "the rest": 15}, "states_at_the_fermi_level_per_eV_per_atom_of_its_element": {"Ta 5d": 0.97, "Nb 4d": 1.08, "Mo 4d": 0.67}}, "ground_state": {"method": "r²SCAN", "program": "our DFT code", "energy_above_hull_meV_per_atom": 18, "magnetic_order": "none"}, "notes_on_the_results": {"notes": ["Within 1.5 eV of the Fermi level the density of states, per eV and atom and averaged over about 0.1 eV, is highest (1.67) at the lower end of that range. Within 1.5 eV of the Fermi level it is lowest (0.35) at +1.25 eV."]}, "run_times": {"this_property": ["Our DFT code, r²SCAN single point with density of states (20 atoms, 160 k-points, 882-point k-mesh for the density of states): 84 s on 16 vCPUs (AMD EPYC)."]}}